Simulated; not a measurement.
{"formula": "ZrTi2PtN", "space_group": "P4/mmm", "property": "plasma frequency and Fermi velocity", "method": {"name": "r²SCAN", "program": "The DFT code and BoltzTraP2 26.3.1", "known_error": "In our tests on 28 metals, its plasma frequencies missed the measured ones by 13% in the median and were mostly too high, most of all in the magnets Fe and FeSn, at 1.7 and 2.6 times the measured."}, "notes": ["BoltzTraP2 interpolated the bands from 612 irreducible k-points. The sums over the Fermi surface are at 300 K, without spin–orbit coupling. The plasma frequency is Drude's, unscreened. All electrons are taken to have one mean free path λ, which isn't calculated. Correlations that make electrons heavier are left out.", "These are the figures of the magnetic order that is given, and can change much with that order."], "caution": "The crystal's structure or ground state is in some doubt; see the notes after the results.", "values": {"plasma_frequency_eV": 3.61, "rms_fermi_velocity_1e5_m_per_s": 3.51, "resistivity_times_mean_free_path_1e-16_ohm_m2": 15.4, "lowest_plasma_frequency_eV": 3.59, "highest_plasma_frequency_eV": 3.67, "resistivity_times_mean_free_path_along_best_axis_1e-16_ohm_m2": 14.7, "resistivity_times_mean_free_path_along_worst_axis_1e-16_ohm_m2": 15.7, "spin_polarisation_of_current_percent": -7}, "structure": {"cell": {"a": 4.098, "c": 4.408}, "sites": [["Zr", "1a", 0, 0, 0], ["Ti", "2e", 0, 0.5, 0.5], ["Pt", "1c", 0.5, 0.5, 0], ["N", "1b", 0, 0, 0.5]], "relaxed_in": "r²SCAN", "starting_structure": "a calculated one from the Alexandria database"}, "ground_state": {"method": "r²SCAN", "program": "dft", "energy_above_hull_meV_per_atom": 65, "magnetic_order": "ferromagnetic", "kind_of_order_is_decided_in_this_method": false}, "notes_on_the_results": {"notes": ["The plasma frequency is 3.59 eV in the ab plane and 3.67 along c, with a root mean square of 3.61.", "The resistivity times λ is 15.7 × 10⁻¹⁶ Ω m² in the ab plane and 14.7 along c, with a harmonic mean of 15.4.", "The mean plasma frequency is 2.47 eV for the majority spin and 2.64 eV for the minority spin, which add in squares. In these sums the two spins have 0.35 and 0.25 states per eV and atom, with root-mean-square velocities of 3.13 and 3.99 × 10⁵ m/s. With one relaxation time, the current's spin polarisation is 7%, in favour of the minority spin.", "The remaining notes are on the crystal's structure and ground state.", "DFT often gives a metal weak moments that the real one lacks, so this one's may not be real."]}, "run_times": {"this_property": ["r²SCAN single point with band energies (5 atoms, 1,134 k-points, bands at 100 k-points, spin-polarised): 20 s on 4 vCPUs (AMD EPYC).", "r²SCAN single point with band energies, 4 runs (5 atoms, 1,134 k-points, spin-polarised): from 11 s (bands at 270 k-points) to 15 s (bands at 320 k-points) on 16 vCPUs (AMD EPYC), summing to 52 s.", "BoltzTraP2, band interpolation and Boltzmann transport, 3 runs (5 atoms): from 8 s (10 bands, 100 irreducible k-points) to 12 s (11 bands, 612 irreducible k-points) on 4 vCPUs (AMD EPYC), summing to 28 s.", "Together these used 17 vCPU-minutes."]}}